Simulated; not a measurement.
{"formula": "CoRuS4", "space_group": "P2_1/c", "property": "magnetocrystalline anisotropy and orbital moments", "method": {"name": "r²SCAN with spin–orbit coupling, in the projected form, by second variation, summed by tetrahedra, without the spins' canting", "program": "dft", "known_error": "On 20 ferromagnetic metals in our tests, given their measured structures and orders, it had the measured easy direction for 16 and the anisotropy constant within a factor of two for 10, but another order can reverse its sign. r²SCAN has no unique form for spins that can tilt. On 60 random magnets with small cells, in the DFT code but with smearing, older PAW data and coarser k-meshes, the spin–orbit part in its multicollinear form, which we trust less, differed from the projected form's by a median of 21%, and had the other sign for 6."}, "notes": ["The anisotropy is for 0 K, and includes the dipolar energy. We haven't tested the orbital moments against measurements.", "The remaining notes are on the crystal's structure and ground state.", "Without a U, r²SCAN can turn an insulating sulfide or selenide with moments into a metal, as r²SCAN did GaV₄S₈ in our tests, though most such metals had no gap in HSE06 either.", "r²SCAN can give a metal moments that are too large, or that the real one lacks, and can choose the wrong order."], "structure": {"cell": {"a": 6.531, "b": 4.563, "c": 6.607, "beta": 114.43}, "sites": [["Co", "2a", 0, 0, 0], ["Ru", "2d", 0.5, 0, 0.5], ["S", "4e", 0.189, 0.1888, 0.8154], ["S", "4e", 0.3046, 0.6959, 0.1954]], "relaxed_in": "r²SCAN", "starting_structure": "a calculated one from the Alexandria database"}, "values": {"anisotropy_constant_MJ_per_m3": 0.28, "anisotropy_energy_meV_per_magnetic_atom": 0.16, "easy_axis": "[2 0 −3]", "direction_is_clear_of_the_k_point_error": true, "spin_magnetisation_T": 0.13, "orbital_moments_μB": {"spins along [2 0 −3]": {"Co": 0.051, "Ru": 0.001}, "spins along b": {"Co": 0.027, "Ru": 0.006}}}, "ground_state": {"method": "r²SCAN", "program": "dft", "energy_above_hull_meV_per_atom": 30, "magnetic_order": "ferromagnetic"}, "notes_on_the_results": {"notes": ["Spin–orbit coupling is added to the collinear state by second variation. In r²SCAN the spin moments within atomic spheres are Co 1.06, Ru −0.04 μB.", "The easiest direction is [2 0 −3]. Spins along b cost 0.157 meV per magnetic atom more, and along [1 0 0.84], the hardest, 0.160. The barrier between the first two is K = 0.281 MJ/m³, to within about 0.005 from the k-points and how they are summed.", "In meV per magnetic atom, the energy along b less that along [2 0 −3] is made of +0.152 from spin–orbit coupling in second variation with smearing, +0.006 from removing the smearing and +0.000 from the dipolar fields between the atoms (without a sample's shape). Half the change in each element's spin–orbit energy is Co +0.045, Ru +0.094, S +0.013. That splits what two elements cause together equally between them, and would add up to the first part if second order were exact.", "Orbital moments are means over a site's atoms, projected on orthogonalised (Löwdin) atomic orbitals, in second variation, and positive where parallel to the atom's spin.", "The anisotropy field 2|K|/M would be 5.4 T and the hardness 4.57, but no field, magnetic hardness or energy product is given as a value where μ₀M is under 0.2 T.", "The dipolar part is summed over the spin density of the run without spin–orbit coupling. It leaves out each atom's field on itself, taking an atom to be all the points that lie nearest to it.", "In its projected form, r²SCAN sees the spin density only along the direction that is being tested, so a tilt of the spins away from that direction has no exchange field. Symmetry lets the spins cant when they lie along some of these directions. The projected form leaves out the energy of that canting, which can exceed the whole anisotropy, and reverse its sign.", "The finest k-mesh has 2,016 points. The directions' energies are summed on it by tetrahedra, which have no smearing but converge more slowly with the k-mesh. The density, the spin and orbital moments and the elements' shares have a Gaussian smearing of 0.1 eV. The PAW data and the cutoff, of 561 eV, are the defaults of the DFT code.", "The remaining notes are on the crystal's structure and ground state.", "Another structure of this formula, one from the Materials Project in space group P2_1/c too but with its atoms arranged differently, lies 15 meV per atom below the crystal."]}, "run_times": {"this_property": ["r²SCAN single point (12 atoms, 252 k-points, spin-polarised): 18 s on 8 vCPUs (Intel Xeon).", "NumPy and SciPy, dipolar sum over the spin density: 3 s on 8 vCPUs (Intel Xeon).", "r²SCAN single point with force-theorem magnetic anisotropy, continued from the converged state (12 atoms, 252 k-points, 2,016-point k-mesh for the non-self-consistent bands, spin-polarised): 2.2 min on 8 vCPUs (Intel Xeon).", "Together these used 21 vCPU-minutes."]}}